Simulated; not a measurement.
{"formula": "CuFeCl4", "space_group": "P-42c", "property": "magnetic ground state among collinear orders", "method": {"name": "r²SCAN+U+rVV10 (U = 2.5 eV on Fe)", "program": "dft", "known_error": "On oxides and halides with a U in our tests, it told rightly whether a magnet has a net moment or is an antiferromagnet in 158 of 184, missed measured ordered moments by 0.3 μB on average, and gave an order to 10 of 11 that really have none. Its competing phases and elements may have used any of our builds. Put on one zero, their energies agreed within 0.13 meV per atom in nine of ten, but about one magnetic run in fifty ended in another state."}, "notes": ["The moments are spins alone, and a site's is that within a sphere whose radius is about 0.4 of its atom's shortest bond.", "r²SCAN binds monovalent Cu in halides too weakly against divalent Cu and the metal, by 0.3 to 0.5 eV for each Cu atom in our tests against measurement. So it makes the real CuCl, CuBr and CuI unstable, and halides with less Cu too stable.", "In our tests on five chlorides and bromides, the gap in r²SCAN with a U was up to 1.5 eV too narrow."], "caution": "Some of these results are doubtful; see the notes after them.", "values": {"magnetic_order": "antiferromagnetic", "kind_of_order_is_decided_in_this_method": true, "net_moment_μB_per_formula_unit": 0.0, "site_moments_μB": {"Cu": [0.21, -0.21, 0.0], "Fe": [3.83, -3.83], "Cl": [0.13, -0.13]}, "list_of_orders": [{"order": "the ground state's order (spins opposed in half of the Fe–Fe pairs at 5.25 Å and half at 6.31 Å)", "energy_meV_per_magnetic_atom": -2.1}, {"order": "spins opposed in none of the Fe–Fe pairs at 5.25 Å and all at 6.31 Å", "energy_meV_per_magnetic_atom": -0.4}, {"order": "spins opposed in none of the Fe–Fe pairs at 5.25 Å and half at 6.31 Å", "energy_meV_per_magnetic_atom": -0.3}, {"order": "parallel spins", "energy_meV_per_magnetic_atom": 0}, {"order": "spins opposed in all of the Fe–Fe pairs at 5.25 Å and half at 6.31 Å", "energy_meV_per_magnetic_atom": 1.5}]}, "structure": {"cell": {"a": 5.252, "c": 10.205}, "sites": [["Cu", "2e", 0, 0, 0], ["Fe", "2b", 0.5, 0, 0.25], ["Cl", "8n", 0.2504, 0.2573, 0.6257]], "relaxed_in": "r²SCAN+U+rVV10 (U = 2.5 eV on Fe)", "starting_structure": "a calculated one from the Alexandria database"}, "ground_state": {"method": "r²SCAN+U+rVV10", "program": "dft", "energy_above_hull_meV_per_atom": 72}, "notes_on_the_results": {"notes": ["By their coarse meshes of k-points, the list's energies can be several meV off.", "Spins are opposed in half of the Fe–Fe pairs at 5.25 Å and in half at 6.31 Å.", "This is the lowest state found from eight collinear starts. The list's distances and energies, per Fe, are from rougher runs with fewer k-points, on the structure relaxed from parallel spins. With the full k-points, and relaxed only where that promised a gain, this state lies 2.1 meV per Fe below parallel spins. Relaxing this order promised next to no gain, so its structure is the one to which the parallel start relaxed. The list leaves out the state without moments, which lies at +3627."]}}